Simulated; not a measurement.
{"series": "Loss of H from ZrH3Z as a radical, in the gas", "what_changes": "the ligand Z, which stays", "about": "These values are gathered from the members' own records, and the series may have further members that aren't given here. A pair of members is compared in the methods that have both. The methods disagree on it if two put it in opposite orders, each by more than any stated margin, and it's otherwise too close to tell if one is within that margin. Signs are counted likewise. A percentage is null where the mean size is within the margin. Agreement between methods doesn't show that they're right.", "quantities": [{"quantity": "the reaction's enthalpy at 298 K, in kJ/mol", "methods_and_checks": ["Single points, in Gaussian bases, on PBE0-D3(BJ) structures, with shared vibrational and spin–orbit terms. CCSD(T) is in a triple-zeta basis, with MP2's correction to quadruple zeta. A member may never have been made. The check that follows covers only the members that are marked as within it. On 30 measured transition metals' bond enthalpies (nearly all to F, Cl or methyl, and none of them to Zr or Hf), ωB97M-V is off by a mean of 18 kJ/mol (4.8%), and passes the marks that were set beforehand."], "members": [{"member": "ZrCpH3 (Z = Cp)", "ωB97M-V": 307.3, "PBE0-D3(BJ)": 293.9, "r²SCAN-D4": 298.0, "ωB97M(2)": 306.5, "CCSD(T)": 309.9}, {"member": "Zr(MeCp)H3 (Z = MeCp, methylcyclopentadienyl)", "ωB97M-V": 309.0, "PBE0-D3(BJ)": 295.2, "r²SCAN-D4": 299.1, "ωB97M(2)": 308.0, "CCSD(T)": 311.3}, {"member": "ZrH4 (Z = H)", "ωB97M-V": 304.5, "PBE0-D3(BJ)": 291.1, "r²SCAN-D4": 295.1, "ωB97M(2)": 300.3, "CCSD(T)": 306.7}], "agreement": {"margin": 4.0, "all methods": {"on_each_member's_sign": {"agree": 3, "disagree": 0}, "on_each_pair's_order": {"agree": 0, "disagree": 0, "too_close_to_tell": 3}}, "PBE0-D3(BJ) against ωB97M-V": {"on_each_member's_sign": {"agree": 3, "disagree": 0}, "on_each_pair's_order": {"agree": 1, "disagree": 0, "too_close_to_tell": 2}, "mean_difference": -13.5, "mean_absolute_difference_as_percent_of_the_mean_size": 4.4, "mean_absolute_difference_in_changes_between_members_as_percent_of_their_mean_size": null}, "r²SCAN-D4 against ωB97M-V": {"on_each_member's_sign": {"agree": 3, "disagree": 0}, "on_each_pair's_order": {"agree": 0, "disagree": 0, "too_close_to_tell": 3}, "mean_difference": -9.53, "mean_absolute_difference_as_percent_of_the_mean_size": 3.1, "mean_absolute_difference_in_changes_between_members_as_percent_of_their_mean_size": null}, "ωB97M(2) against ωB97M-V": {"on_each_member's_sign": {"agree": 3, "disagree": 0}, "on_each_pair's_order": {"agree": 1, "disagree": 0, "too_close_to_tell": 2}, "mean_difference": -2.0, "mean_absolute_difference_as_percent_of_the_mean_size": 0.7, "mean_absolute_difference_in_changes_between_members_as_percent_of_their_mean_size": null}, "CCSD(T) against ωB97M-V": {"on_each_member's_sign": {"agree": 3, "disagree": 0}, "on_each_pair's_order": {"agree": 1, "disagree": 0, "too_close_to_tell": 2}, "mean_difference": 2.37, "mean_absolute_difference_as_percent_of_the_mean_size": 0.8, "mean_absolute_difference_in_changes_between_members_as_percent_of_their_mean_size": null}}}, {"quantity": "the length of the bond that breaks, in Å", "methods_and_checks": ["Relaxed in PBE0-D3(BJ), in the DFT code. On 33 measured gas-phase bond lengths, PBE0-D3(BJ) is off by a mean of 0.009 Å (0.5%), and passes the marks that were set beforehand."], "members": [{"member": "ZrCpH3 (Z = Cp)", "PBE0-D3(BJ)": 1.865}, {"member": "Zr(MeCp)H3 (Z = MeCp, methylcyclopentadienyl)", "PBE0-D3(BJ)": 1.867}, {"member": "ZrH4 (Z = H)", "PBE0-D3(BJ)": 1.843}]}]}